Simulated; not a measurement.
{"formula": "Hg3Br5F", "space_group": "P-1", "property": "orbital make-up of the electronic states", "method": {"name": "r²SCAN+rVV10, with Löwdin's projections of the states", "program": "our DFT code", "known_error": "In our tests on 61 crystals, our DFT code and VASP agreed within 0.05 eV on a centre and 1 point on a share nine times in ten, but another choice of orbitals often changes a share by 10 to 60% of itself, and typically moves a centre by 0.1 eV, or by 0.3 for an early metal's d and 0.7 for a metal's p."}, "notes": ["Our DFT code projects the states on free atoms' orbitals, made orthogonal by Löwdin's method, and our own script averages over energy, so counts and shares are approximate.", "A shell's centre is the mean energy of the middle 80% of its filled states, over all its element's atoms, and its marks are the means around their 10% and 90% points. Its count includes its share of the bonds, so a formally empty shell has one too.", "What a shell has below the lowest energy that is counted, as in the 2s bands of N, O and F, is left out, so its count can be short.", "Energies are from the valence-band top, and states are counted down to −12 eV, or −17 for Hg 5d. A shell may have gaps between its marks, so its centre is a mean and needn't be a level. Weight in a distant band can pull a mark far out, and the centre too.", "The shares of the highest filled and the lowest empty state are means over any states that are degenerate with them. Those within 0.3 eV can differ, since a flatter band nearby can outweigh that state.", "These states are calculated without spin–orbit coupling, which would split Br 4p and Hg 5d.", "The remaining notes are on the crystal's structure and ground state.", "The gap of a halide in r²SCAN+rVV10 is typically 25 to 35% too narrow, by our tests."], "caution": "Some of these results are doubtful; see the notes after them.", "values": {"filled_shells": {"Hg 5d": {"electrons_per_atom": 9.9, "centre_eV": -5.6, "lower_mark_eV": -6.4, "upper_mark_eV": -4.2}, "Br 4p": {"electrons_per_atom": 5.5, "centre_eV": -1.48, "lower_mark_eV": -4.1, "upper_mark_eV": -0.3}, "F 2p": {"electrons_per_atom": 5.7, "centre_eV": -3.19, "lower_mark_eV": -6.1, "upper_mark_eV": -1.6}}, "shares_within_0.3_eV_of_the_valence_band_top_percent": {"Br 4p": 91, "Hg 5d": 6, "F 2p": 1, "the rest": 2}, "shares_within_0.3_eV_of_the_conduction_band_bottom_percent": {"Br 4p": 36, "Hg 5d": 6, "F 2p": 3, "the rest": 55}, "shares_of_the_highest_filled_state_percent": {"Br 4p": 92, "Hg 5d": 6, "the rest": 2}, "shares_of_the_lowest_empty_state_percent": {"Br 4p": 36, "Hg 5d": 6, "F 2p": 3, "the rest": 55}}, "structure": {"cell": {"a": 7.938, "b": 9.153, "c": 8.206, "alpha": 91.95, "beta": 106.05, "gamma": 110.18}, "sites": [["Hg", "1a", 0, 0, 0], ["Hg", "1e", 0.5, 0.5, 0], ["Hg", "2i", 0.0228, 0.3496, 0.3385], ["Hg", "2i", 0.3526, 0.0746, 0.7631], ["Br", "2i", 0.0905, 0.433, 0.7294], ["Br", "2i", 0.1549, 0.1394, 0.3846], ["Br", "2i", 0.2, 0.8375, 1.0339], ["Br", "2i", 0.4168, 0.5761, 0.2518], ["Br", "2i", 0.365, 0.8491, 0.6077], ["F", "2i", 0.2817, 0.2059, 0.9243]], "relaxed_in": "r²SCAN+rVV10", "starting_structure": "a calculated one from the Alexandria database"}, "ground_state": {"method": "r²SCAN+rVV10", "program": "our DFT code", "energy_above_hull_meV_per_atom": 49, "magnetic_order": "none"}, "notes_on_the_results": {"notes": ["The rest of the states lies in shells that aren't named, such as most elements' outer s, or in no orbital, as between the atoms. At the conduction-band bottom it is so large that the named shells are a poor description. Most metals' empty p shells aren't projected on, so their neighbours' counts and shares take in part of that weight.", "The remaining notes are on the crystal's structure and ground state.", "The crystal's relaxation moved far from the starting structure."]}, "run_times": {"this_property": ["Our DFT code, r²SCAN+rVV10 single point with density of states (18 atoms, 48 k-points, 392-point k-mesh for the density of states): 2.2 min on 16 vCPUs (Intel Xeon)."]}}